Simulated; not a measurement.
{"material": "amorphous SiO₂/largely crystalline HfO₂ with an oxide layer of 50% Ga and 50% Mo", "family": "dipole layers between amorphous silica and largely crystalline hafnia", "design": {"dopant": "Ga", "codopant": "Mo", "share": 50}, "added_cations_1e14_per_cm2": {"Ga": 3.63, "Mo": 3.63}, "method": "Learned potentials made this structure. NEP89 quenched the two films, and PET-MAD relaxed them, and then, with every mass set to 25 u, melted the middle of the stack at 5000 K, held it at 3200 K for 4.5 ps, cooled it to 1400 K in 9 ps and then to 100 K, and relaxed it. r²SCAN at 500 eV (PAW, Γ point, dipole correction) then relaxed it for up to 12 steps, towards 0.12 eV/Å. Atoms tagged 0 stayed where the potentials put them, and those tagged 2 moved as one body. The undoped stacks' and crystalline oxides' values were calculated beforehand in the DFT code, with the same PAW files. A threshold shift is the vacuum step of a blank, which is the same stack with a layer of HfO₂, less this stack's.", "check_against_measurements": "This method missed its check: for six elements, differences between mean shifts were 0.32 V off, where 0.25 was allowed and predicting no change gives 0.44. That supports a large change's direction, and not its size. The other quantities are unchecked. No measured shift was compared for Ga. No measured shift was compared for Mo.", "limits": "There is no silicon channel, gate metal or fixed charge, and the layer was put at the interface by hand. The potentials have no explicit long-range electrostatics. PET-MAD's energies favour large dipoles more than r²SCAN's do, so it probably exaggerates differences between layers. The slab's free faces can set its gap. The melt's height is fixed by an assumed volume for each oxide, which the added thickness mostly repeats.", "note": "This is one small glass. Its step scatters from glass to glass by 0.6 to 1.2 V, depending on the layer, so only the mean of many is a prediction. A state's shares are as the DFT code divides it among the atoms, and another division would give other shares.", "zero_of_the_shifts": "The blank only adds HfO₂ to HfO₂, which should shift nothing, yet its vacuum step lies 0.26 ± 0.05 V from that of the stack with no layer, for an unknown cause. So the zero of these shifts is unsure by about that much, and those from the blank were mostly more negative than the measured ones.", "threshold_shift_of_all_cells_V": {"mean": -0.004, "standard_error": 0.075, "cells": 128, "mean_from_the_stack_with_no_layer": 0.261}, "r2SCAN": {"vacuum_step_hafnia_less_silica_eV": -0.905, "slab_gap_eV": 2.189, "highest_filled_state_shares": {"Si": 0.0, "O": 0.95, "Hf": 0.05, "Mo": 0.0, "Ga": 0.0}, "lowest_empty_state_shares": {"Si": 0.01, "O": 0.41, "Hf": 0.0, "Mo": 0.57, "Ga": 0.01}, "threshold_shift_V": -0.961, "largest_force_left_eV_per_angstrom": 0.149, "dopants": {"Ga": {"effective_coordination_number": 4.01, "oxygen_bond_angstrom": 1.857, "share_of_its_oxygens_on_Si": 0.44, "share_of_its_oxygens_on_Hf": 0.19}, "Mo": {"effective_coordination_number": 3.88, "oxygen_bond_angstrom": 1.774, "share_of_its_oxygens_on_Si": 0.25, "share_of_its_oxygens_on_Hf": 0.25}}, "Si_O_Si_bridges": 41, "oxygens_on_one_Si": 14, "O_O_bonds": 0}, "structure_from_the_learned_potentials": {"cell_angstrom": [10.5, 10.5, 30.0], "elements": "Si O O O O Si O Si O O O O O O O O Si O O O O Si Si O Si Si Si Si O O O O O O O O O Si O O O Si Si O O O Si O Si Si Si Si O O Si O O O O O O O Si Si O O Si Si O Si O O O O O O O Hf O O O O O O Hf Hf Hf Hf Hf Hf Hf O O Hf Hf Hf Hf Hf Hf Hf Hf Hf Hf O O O O O Hf O O O Hf O O Hf O O O O O O O O O O O O O Hf O O Hf O O O O O Hf O O O O O O O O O Mo O O O Mo O O O Ga O O O Ga Mo O Ga Mo O O O O Ga", "tags": "00000110011001011111111110001000100000011011111001110100100101001111111022111212111212111222212111111221221221112122111222122212221122221112211211111111111111111111111111", "positions_angstrom": [[9.438, 1.567, 7.444], [3.667, 6.087, 7.603], [10.252, 8.343, 5.823], [7.912, 2.169, 7.597], [0.241, 3.894, 8.725], [10.406, 8.885, 11.785], [5.912, 4.002, 16.028], [0.986, 3.529, 7.352], [6.335, 0.138, 7.358], [7.067, 5.852, 11.494], [4.146, 3.404, 10.617], [3.45, 8.221, 9.126], [4.907, 9.695, 5.466], [1.1, 2.006, 11.012], [9.073, 8.654, 8.323], [3.053, 6.024, 12.156], [1.42, 6.423, 12.033], [6.778, 3.342, 10.953], [0.926, 5.638, 10.702], [1.746, 1.061, 13.445], [7.66, 1.523, 12.952], [6.186, 6.923, 10.699], [8.572, 2.652, 13.684], [1.32, 8.079, 11.841], [10.222, 5.003, 9.796], [6.342, 1.71, 7.713], [2.511, 9.424, 8.536], [1.383, 8.343, 6.027], [9.723, 9.186, 13.259], [2.467, 2.821, 7.474], [5.47, 8.047, 7.407], [5.261, 2.635, 6.897], [8.038, 4.093, 13.156], [9.355, 0.16, 6.663], [1.267, 4.969, 6.677], [10.402, 2.577, 6.588], [9.43, 6.233, 9.063], [3.481, 10.419, 5.878], [10.253, 1.352, 8.838], [1.876, 10.391, 9.622], [5.238, 6.316, 9.546], [2.72, 5.62, 6.357], [3.571, 9.653, 17.349], [9.165, 4.307, 10.794], [5.774, 1.784, 9.208], [5.19, 7.669, 11.758], [1.067, 2.278, 12.623], [7.583, 8.795, 6.078], [6.082, 9.27, 6.543], [5.464, 2.489, 10.602], [6.293, 0.726, 12.823], [8.785, 7.643, 9.525], [2.229, 6.995, 5.593], [10.297, 10.301, 11.05], [9.071, 9.065, 6.734], [2.196, 9.582, 5.308], [10.063, 2.422, 13.168], [1.453, 8.596, 7.633], [3.56, 4.339, 5.69], [7.206, 7.833, 9.842], [3.37, 10.364, 7.518], [9.423, 7.904, 10.985], [4.518, 7.212, 8.416], [3.714, 2.834, 6.377], [2.456, 8.441, 17.098], [0.593, 6.101, 13.382], [4.87, 9.983, 15.086], [7.771, 4.408, 11.599], [4.588, 3.542, 13.444], [0.616, 0.797, 10.079], [5.34, 1.242, 11.663], [3.457, 1.497, 5.447], [0.344, 9.773, 22.666], [3.849, 1.999, 22.874], [7.058, 8.778, 18.618], [7.149, 3.667, 18.932], [4.029, 1.127, 20.223], [7.347, 0.527, 24.254], [3.943, 3.374, 18.816], [7.343, 9.772, 22.667], [6.99, 6.408, 19.946], [6.642, 0.566, 19.596], [2.254, 3.205, 20.942], [5.595, 6.934, 24.685], [7.796, 4.758, 20.498], [3.847, 0.525, 24.253], [9.701, 1.92, 19.568], [7.486, 9.4, 20.507], [0.22, 4.959, 18.275], [2.095, 8.364, 23.15], [9.096, 3.117, 23.17], [9.094, 4.491, 24.639], [2.097, 1.677, 24.69], [7.194, 0.055, 17.574], [5.596, 8.364, 23.15], [0.258, 9.422, 20.521], [2.411, 2.036, 19.208], [5.632, 2.31, 19.325], [5.491, 7.301, 19.051], [3.651, 4.636, 20.481], [3.855, 9.725, 20.607], [7.345, 5.783, 24.264], [3.845, 5.784, 24.264], [5.584, 8.728, 21.001], [9.095, 6.932, 24.685], [5.594, 9.738, 24.617], [0.109, 8.121, 15.568], [2.093, 4.491, 24.639], [5.597, 3.115, 23.171], [0.837, 0.324, 16.284], [9.126, 9.682, 17.184], [0.954, 0.794, 19.972], [0.345, 5.783, 24.263], [4.252, 6.474, 20.317], [3.844, 4.523, 22.685], [0.346, 0.527, 24.253], [8.942, 2.992, 21.01], [7.551, 9.816, 15.348], [0.68, 3.0, 18.539], [0.344, 4.525, 22.683], [5.595, 4.492, 24.638], [7.346, 4.525, 22.684], [2.132, 8.779, 20.991], [0.346, 2.002, 22.874], [9.098, 9.736, 24.618], [2.094, 6.933, 24.683], [9.088, 0.131, 20.203], [3.846, 7.247, 22.868], [0.345, 7.246, 22.866], [9.096, 8.362, 23.15], [9.124, 8.315, 21.051], [7.747, 7.323, 14.042], [2.098, 3.116, 23.17], [9.097, 1.676, 24.692], [7.345, 7.246, 22.867], [7.348, 2.001, 22.875], [1.856, 3.654, 12.827], [5.523, 3.572, 20.968], [7.7, 3.269, 16.909], [5.598, 1.676, 24.692], [2.097, 9.738, 24.618], [9.561, 5.307, 19.778], [8.629, 1.622, 17.895], [3.841, 9.772, 22.665], [5.437, 0.713, 14.225], [4.598, 6.543, 17.5], [8.387, 2.468, 15.241], [6.875, 9.68, 12.577], [4.328, 7.222, 13.389], [4.215, 9.014, 18.77], [2.149, 5.492, 19.036], [5.229, 9.807, 16.686], [0.282, 9.239, 16.932], [9.175, 4.545, 17.09], [2.938, 0.545, 17.877], [3.293, 10.084, 15.43], [2.167, 1.02, 15.174], [3.312, 2.349, 15.756], [3.293, 5.044, 15.502], [5.201, 8.624, 14.283], [2.792, 6.548, 17.62], [7.991, 8.968, 13.873], [5.224, 5.953, 13.982], [3.409, 4.114, 12.077], [4.342, 3.742, 15.213], [6.127, 1.761, 17.374], [2.819, 7.421, 14.342], [0.44, 8.634, 18.657], [1.226, 6.0, 16.684], [1.182, 6.65, 14.989]]}, "structure_after_r2SCAN": {"cell_angstrom": [10.5, 10.5, 30.0], "elements": "Si O O O O Si O Si O O O O O O O O Si O O O O Si Si O Si Si Si Si O O O O O O O O O Si O O O Si Si O O O Si O Si Si Si Si O O Si O O O O O O O Si Si O O Si Si O Si O O O O O O O Hf O O O O O O Hf Hf Hf Hf Hf Hf Hf O O Hf Hf Hf Hf Hf Hf Hf Hf Hf Hf O O O O O Hf O O O Hf O O Hf O O O O O O O O O O O O O Hf O O Hf O O O O O Hf O O O O O O O O O Mo O O O Mo O O O Ga O O O Ga Mo O Ga Mo O O O O Ga", "tags": "00000110011001011111111110001000100000011011111001110100100101001111111022111212111212111222212111111221221221112122111222122212221122221112211211111111111111111111111111", "positions_angstrom": [[9.438, 1.567, 7.444], [3.667, 6.087, 7.603], [10.252, 8.343, 5.823], [7.912, 2.169, 7.597], [0.241, 3.894, 8.725], [10.526, 8.863, 11.789], [6.209, 3.779, 16.056], [0.986, 3.529, 7.352], [6.335, 0.138, 7.358], [7.052, 5.758, 11.473], [4.309, 3.305, 10.739], [3.45, 8.221, 9.126], [4.907, 9.695, 5.466], [1.108, 2.053, 10.988], [9.073, 8.654, 8.323], [3.203, 6.012, 12.138], [1.566, 6.404, 12.02], [6.954, 3.225, 10.923], [1.011, 5.658, 10.677], [1.829, 1.131, 13.39], [7.92, 1.431, 12.922], [6.225, 6.89, 10.701], [8.696, 2.627, 13.7], [1.443, 8.06, 11.812], [10.273, 5.029, 9.807], [6.342, 1.71, 7.713], [2.511, 9.424, 8.536], [1.383, 8.343, 6.027], [9.908, 9.082, 13.305], [2.467, 2.821, 7.474], [5.47, 8.047, 7.407], [5.261, 2.635, 6.897], [8.04, 4.028, 13.185], [9.355, 0.16, 6.663], [1.267, 4.969, 6.677], [10.402, 2.577, 6.588], [9.43, 6.233, 9.063], [3.481, 10.419, 5.878], [10.253, 1.352, 8.838], [1.881, 10.406, 9.611], [5.261, 6.33, 9.539], [2.72, 5.62, 6.357], [3.938, 9.429, 17.588], [9.259, 4.357, 10.862], [5.796, 1.736, 9.216], [5.286, 7.665, 11.785], [1.159, 2.356, 12.596], [7.583, 8.795, 6.078], [6.082, 9.27, 6.543], [5.615, 2.379, 10.66], [6.566, 0.605, 12.859], [8.827, 7.651, 9.541], [2.229, 6.995, 5.593], [10.371, 10.305, 11.102], [9.071, 9.065, 6.734], [2.196, 9.582, 5.308], [10.199, 2.588, 13.196], [1.453, 8.596, 7.633], [3.56, 4.339, 5.69], [7.259, 7.819, 9.894], [3.37, 10.364, 7.518], [9.518, 7.918, 10.973], [4.518, 7.212, 8.416], [3.714, 2.834, 6.377], [2.918, 8.282, 17.057], [0.762, 6.112, 13.394], [5.018, 9.887, 15.055], [7.837, 4.358, 11.618], [4.689, 3.506, 13.547], [0.63, 0.816, 10.089], [5.582, 1.112, 11.709], [3.457, 1.497, 5.447], [0.791, 9.634, 22.775], [4.295, 1.86, 22.983], [7.424, 8.658, 18.67], [7.487, 3.609, 18.994], [4.434, 0.97, 20.31], [7.794, 0.388, 24.364], [4.357, 3.192, 18.918], [7.79, 9.634, 22.777], [7.477, 6.352, 20.116], [7.054, 0.41, 19.72], [2.679, 3.068, 21.04], [6.042, 6.795, 24.795], [8.208, 4.629, 20.584], [4.293, 0.386, 24.362], [10.095, 1.774, 19.659], [7.925, 9.199, 20.584], [0.639, 4.803, 18.313], [2.542, 8.225, 23.26], [9.543, 2.978, 23.279], [9.54, 4.352, 24.749], [2.543, 1.538, 24.799], [7.589, -0.068, 17.661], [6.042, 8.225, 23.259], [0.71, 9.316, 20.629], [2.799, 1.893, 19.32], [6.047, 2.149, 19.444], [5.925, 7.129, 19.164], [4.092, 4.465, 20.576], [4.299, 9.584, 20.748], [7.791, 5.644, 24.374], [4.292, 5.645, 24.373], [6.017, 8.571, 21.112], [9.541, 6.794, 24.795], [6.041, 9.599, 24.726], [0.428, 8.112, 15.626], [2.54, 4.352, 24.748], [6.043, 2.977, 23.28], [1.217, 0.286, 16.326], [9.542, 9.644, 17.326], [1.348, 0.711, 20.165], [0.792, 5.644, 24.372], [4.69, 6.29, 20.415], [4.29, 4.385, 22.794], [0.793, 0.388, 24.363], [9.339, 2.846, 21.092], [7.876, 9.62, 15.511], [1.073, 2.836, 18.628], [0.791, 4.386, 22.793], [6.042, 4.353, 24.748], [7.792, 4.387, 22.793], [2.576, 8.641, 21.097], [0.792, 1.863, 22.984], [9.545, 9.597, 24.728], [2.541, 6.794, 24.793], [9.498, -0.051, 20.204], [4.292, 7.108, 22.978], [0.791, 7.108, 22.976], [9.542, 8.224, 23.26], [9.595, 8.188, 21.156], [8.002, 7.162, 14.119], [2.544, 2.977, 23.279], [9.543, 1.537, 24.801], [7.792, 7.108, 22.977], [7.794, 1.862, 22.985], [1.978, 3.713, 12.786], [5.959, 3.428, 21.072], [8.066, 3.153, 16.997], [6.045, 1.537, 24.802], [2.543, 9.6, 24.728], [9.962, 5.14, 19.804], [8.991, 1.537, 17.973], [4.287, 9.633, 22.775], [5.79, 0.593, 14.298], [5.068, 6.407, 17.59], [8.543, 2.366, 15.251], [7.143, 9.556, 12.65], [4.537, 7.154, 13.45], [4.646, 8.814, 18.92], [2.599, 5.289, 18.973], [5.329, 9.751, 16.666], [0.686, 9.213, 16.998], [9.59, 4.349, 17.122], [3.233, 0.299, 18.035], [3.451, 9.962, 14.9], [2.424, 0.923, 15.05], [3.59, 2.181, 15.808], [3.654, 4.938, 15.85], [5.499, 8.483, 14.365], [3.248, 6.28, 17.493], [8.208, 8.816, 13.982], [5.425, 5.839, 13.953], [3.577, 4.115, 12.138], [4.607, 3.604, 15.333], [6.493, 1.601, 17.495], [3.055, 7.233, 14.432], [0.957, 8.647, 18.711], [1.494, 5.926, 16.707], [1.354, 6.59, 15.025]]}, "run_times": ["melt and quench of 2 cells with the learned potential PET-MAD, 64 runs (170 atoms): 2,516 to 6,238 s each on 4 vCPUs (AMD EPYC, Intel Xeon).", "r²SCAN relaxation, 128 runs (170 atoms): 104 to 777 s each on 16 vCPUs (AMD EPYC, Intel Xeon).", "HSE06 single point, 4 runs (170 atoms): 717 to 987 s each on 16 vCPUs (AMD EPYC, Intel Xeon)."]}